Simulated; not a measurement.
{"formula": "Y3Sc2In3", "space_group": "Immm", "property": "relaxed structure and formation energy", "method": {"name": "r²SCAN", "program": "dft", "known_error": "On alloys and other crystals with few anions or none in our tests, it missed measured formation enthalpies by 0.05 eV per atom and volumes by 1.5% on average. Its competing phases and elements may have used any of our builds. Put on one zero, their energies agreed within 0.13 meV per atom in nine of ten, but about one magnetic run in fifty ended in another state."}, "notes": ["A learned potential took the relaxation's first steps, and DFT finished it. No distortion of lower symmetry was looked for, except any that an order of spins or orbitals brings, so the crystal may be unstable against one.", "The hull is built from a list of measured and predicted phases of these elements, in the same method. Most of those were relaxed by a learned potential and then loosely by DFT, which in a few left the potential's cell as it was.", "In our tests the cohesive energies of 22 transition metals missed by 0.4 eV per atom on average, and a compound carries its elements' errors in proportion.", "The states at the Fermi level are averaged over about 0.1 eV.", "A label such as Y1 counts that element's sites, in the structure's order.", "The formation energy is relative to hcp Y (ferromagnetic in r²SCAN, unlike the real metal; the moments lower that metal by about 40 meV per Y atom), hcp Sc (ferromagnetic in r²SCAN, unlike the real metal; the moments lower that metal by about 40 meV per Sc atom) and tetragonal In.", "Our list of phases has no other structure of this formula, so none was compared."], "structure": {"cell": {"a": 3.74, "b": 5.21, "c": 21.525}, "sites": [["Y", "2a", 0, 0, 0], ["Y", "4j", 0.5, 0, 0.375], ["Sc", "4i", 0, 0, 0.2397], ["In", "2c", 0.5, 0.5, 0], ["In", "4j", 0.5, 0, 0.1305]], "relaxed_in": "r²SCAN", "before_relaxation": {"source": "a calculated one from the Alexandria database", "space_group": "Immm", "cell": {"a": 3.694, "b": 5.258, "c": 21.641}, "sites": [["Y", "2a", 0, 0, 0], ["Y", "4j", 0.5, 0, 0.3737], ["Sc", "4i", 0, 0, 0.2392], ["In", "2c", 0.5, 0.5, 0], ["In", "4j", 0.5, 0, 0.1284]]}}, "values": {"formation_energy_eV_per_atom": -0.47, "energy_above_hull_meV_per_atom": 79, "cohesive_energy_eV_per_atom": 3.92, "band_gap_eV": 0.0, "states_at_fermi_level_per_eV_per_atom": 0.83, "unenhanced_sommerfeld_coefficient_mJ_per_K2_per_mol_of_atoms": 1.95, "density_g_per_cm3": 5.55, "volume_Å3_per_atom": 26.21, "magnetic_order": "none", "dimensions_of_bonding": 3, "is_polar": false, "nearest_neighbours_Å": {"Sc–In": 3.0, "Y–In": 3.21}, "neighbours": {"Y1": "8 In (4 at 3.21 and 4 at 3.37 Å) and 6 Y at 3.74 Å", "Y2": "6 In (4 at 3.21 and 2 at 3.28 Å), 4 Sc (2 at 3.46 and 2 at 3.59 Å) and 4 Y at 3.74 Å", "Sc": "2 In at 3.00 Å, 4 Sc at 3.24 Å and 4 Y (2 at 3.46 and 2 at 3.59 Å)", "In1": "8 Y (4 at 3.21 and 4 at 3.28 Å) and 6 In (2 at 3.74 and 4 at 3.83 Å)", "In2": "2 Sc at 3.00 Å and 6 Y (4 at 3.21 and 2 at 3.37 Å)"}, "lowest_mixture_of_other_formulas": [{"formula": "Y3In2", "space_group": "I4/mcm", "share_of_atoms": 0.625, "formation_energy_eV_per_atom": -0.592, "structure_is_by_analogy": true}, {"formula": "Sc2In", "space_group": "P6_3/mmc", "share_of_atoms": 0.375, "formation_energy_eV_per_atom": -0.477, "structure_is_from": "the Materials Project"}], "energy_above_that_mixture_meV_per_atom": 79}, "notes_on_the_results": {"notes": ["No lower state came from starting with parallel or opposed spins. The first, coarse run had moments, which died in the relaxation."]}, "run_times": {"relaxation_and_ground_state": ["The learned potential PET-MAD, first guess at the structure, which DFT may not use (8 atoms): 28 s on 4 vCPUs (AMD EPYC).", "r²SCAN single point, 9 runs (8 atoms): from 10 s (160 k-points, light settings) to 29 s (160 k-points, spin-polarised, light settings) on 4 vCPUs (AMD EPYC), summing to 2.9 min.", "r²SCAN single point, 4 runs (16 atoms, spin-polarised, light settings): from 16 s (80 k-points) to 40 s (120 k-points) on 16 vCPUs (AMD EPYC), summing to 1.9 min.", "r²SCAN relaxation, 2 runs (8 atoms, 240 k-points, spin-polarised, 5 steps): 21 to 23 s each on 16 vCPUs (AMD EPYC).", "r²SCAN single point with band energies (8 atoms, 288 k-points, bands at 216 k-points): 11 s on 16 vCPUs (AMD EPYC).", "Together these used 58 vCPU-minutes."]}}